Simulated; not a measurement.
{"material": "amorphous Ga₅₈Sn₄₂ oxide", "family": "amorphous oxide semiconductors", "design": {"base": "Ga", "second": "Sn", "second_percent": 42, "third": null, "third_percent": 0, "fourth": null, "fourth_percent": 0}, "nominal_atomic_percent": {"Ga": 21.4, "O": 63.1, "Sn": 15.5}, "method": "One cell of this glass, which learned potentials quenched from the melt and DFT then relaxed. One cell's values scatter about the glass's. Springs kept the hot anions from pairing. So fast a quench leaves more disorder than a real glass has, and the composition may really crystallise or unmix. VASP then calculated the cells in r²SCAN+rVV10 at one k-point, without spin. A cell counts as relaxed if no force is over 0.15 eV/Å. A learned potential proposes how the ions follow a strain or a field, and directions in which it slides are pinned. That can leave one cell's modulus a fifth too high. The moduli are Voigt's averages, an upper bound. Neighbours are counted within 1.32 times the cation's usual distance to its three nearest anions, and their means are over the cations. The mean bond length averages each kind of bond's median. The formation energy is from the elements' crystals and molecules, whose runs had their own cutoff and k-meshes, with no correction. The electrons' responses are plain r²SCAN's. ε∞ is from our DFT code, by perturbation theory on a 3×3×3 mesh, with the cells as VASP had relaxed them. The ions' part of κ is VASP's, with Born charges from a finite field at one k-point. The spectrum is VASP's, of independent electrons on a 3×3×3 mesh, with the empty bands raised by HSE06's shift. Tauc's line is fitted where α is 30,000 to 200,000 per cm, and no gap is given where it ends well below the cells' lowest transitions. The index is at 633 nm, from our DFT code's ε∞, with that spectrum's dispersion.", "check_against_measurements": {"summary": "Against measurements on dense films and bulk glasses of oxides and oxynitrides, this method's mean error, and its root-mean-square error in a change, were: density 1% low and 5% (45 cases); Young's modulus 18% low and 21% (29 cases); index 1% high and 3% (34 cases); dielectric constant κ 3% low and 37% (76 cases); Tauc gap 13% low and 23% (31 cases, and 1 with no value). Over amorphous materials of all sorts, they were 1% high and 2% for 50 bond lengths, and 1% high and 13% for 53 coordination numbers. No formation energy or thermal conductivity was compared. Those cases had ε∞ from VASP's finite field at one k-point, so the index and κ with our DFT code's ε∞ haven't been compared with measurements.", "properties": {"density": {"bar": "met", "least_change_taken_as_resolved": "12%"}, "Young's modulus": {"bar": "missed, with an error in a change of 21% (23% among films), against a bar of 11% and 64% for predicting no change", "least_change_taken_as_resolved": "26%"}, "refractive index": {"bar": "missed, with an error in a change of 4.1% among films, against a bar of 3.5% and 19% for predicting no change", "least_change_taken_as_resolved": "7%"}, "dielectric constant κ": {"bar": "missed, with an error in a change of 37% (45% among films), against a bar of 15% and 90% for predicting no change", "least_change_taken_as_resolved": "57%"}, "mean bond length": {"bar": "missed, with an error in a change of 2.7% among films, against a bar of 2% and 22% for predicting no change", "least_change_taken_as_resolved": "4%"}, "mean coordination number": {"bar": "missed, with an error in a change of 13% (15% among films), against a bar of 10% and 69% for predicting no change", "least_change_taken_as_resolved": "17%"}}}, "atoms_in_the_cell": {"Ga": 22, "O": 65, "Sn": 16}, "density_g_per_cm3": 5.863, "youngs_modulus_gpa": 123.755, "mean_coordination": 5.184, "mean_bond_length_angstrom": 1.983, "formation_energy_ev_per_atom": -1.879, "static_dielectric_constant": 12.107, "refractive_index": 2.01, "bulk_modulus_gpa": 101.181, "shear_modulus_gpa": 47.739, "electronic_dielectric_constant": 3.891, "hse06_gap_between_levels_at_gamma_ev": 2.782, "failures": [], "structure_from_the_learned_potential": {"cubic_cell_side_angstrom": 10.836, "positions_angstrom": {"Ga": [[4.288, 6.071, 10.57], [7.867, 8.301, 2.122], [8.991, 8.374, 5.2], [5.062, 1.029, 7.587], [8.175, 2.201, 7.534], [3.562, 7.965, 5.187], [8.725, 0.351, 2.927], [1.394, 7.11, 0.672], [7.499, 9.868, 7.595], [8.644, 1.899, 10.771], [1.402, 4.768, 9.536], [1.195, 1.486, 2.603], [0.304, 1.404, 9.243], [3.679, 3.394, 2.061], [9.942, 6.007, 7.533], [10.247, 0.15, 6.192], [7.989, 3.564, 2.645], [3.704, 0.808, 4.725], [2.485, 6.75, 7.601], [5.625, 7.703, 7.82], [8.51, 8.124, 9.784], [4.546, 3.916, 4.631]], "O": [[1.355, 6.002, 2.157], [4.731, 2.035, 1.256], [4.812, 6.883, 1.349], [4.035, 10.444, 8.375], [3.16, 1.325, 6.749], [3.959, 2.435, 3.784], [2.078, 6.799, 5.666], [4.322, 10.198, 0.57], [5.765, 5.125, 9.743], [4.914, 7.838, 3.884], [4.044, 4.285, 0.455], [1.304, 3.403, 5.768], [10.42, 1.21, 0.141], [10.443, 8.113, 3.993], [7.528, 6.758, 3.089], [2.622, 8.447, 0.812], [0.004, 4.705, 10.829], [6.032, 5.029, 4.694], [6.911, 0.626, 3.291], [9.301, 2.026, 8.952], [0.78, 9.67, 5.881], [4.483, 7.651, 9.455], [0.871, 10.586, 1.989], [9.012, 9.805, 1.682], [1.859, 2.976, 1.717], [6.97, 0.757, 7.831], [9.33, 9.711, 9.605], [10.043, 0.093, 4.213], [4.14, 7.236, 6.813], [0.824, 5.877, 8.067], [3.921, 4.956, 3.225], [9.436, 4.393, 6.798], [6.397, 4.183, 1.952], [7.84, 9.173, 4.048], [10.824, 5.037, 4.075], [6.966, 3.5, 7.035], [7.023, 8.556, 8.77], [6.839, 1.314, 10.818], [6.28, 9.218, 1.78], [4.99, 2.595, 8.795], [10.715, 2.62, 3.281], [5.381, 0.775, 5.664], [3.438, 9.766, 5.608], [4.524, 10.449, 3.273], [8.936, 6.766, 6.094], [4.243, 3.695, 6.369], [1.429, 2.966, 8.989], [8.594, 1.982, 1.905], [8.391, 3.787, 4.436], [9.195, 4.798, 1.902], [6.429, 6.03, 7.265], [6.287, 9.016, 6.392], [8.034, 7.197, 0.479], [3.152, 4.92, 8.207], [2.11, 8.51, 8.29], [2.363, 6.114, 10.334], [9.034, 9.634, 6.61], [7.869, 3.683, 10.496], [2.296, 8.304, 3.509], [1.497, 10.553, 9.973], [9.036, 6.403, 9.082], [0.643, 0.668, 7.574], [9.342, 1.783, 6.125], [1.943, 0.703, 4.102], [10.699, 7.949, 0.382]], "Sn": [[7.652, 5.083, 5.876], [4.218, 8.716, 2.071], [5.828, 0.383, 1.517], [3.255, 9.345, 9.906], [0.286, 4.269, 2.091], [2.259, 10.252, 7.195], [5.777, 3.249, 10.794], [5.742, 5.968, 2.884], [0.9, 9.783, 3.868], [5.321, 4.442, 7.913], [8.851, 5.393, 0.006], [10.278, 3.36, 5.178], [1.024, 6.688, 4.027], [2.475, 3.139, 7.254], [10.663, 9.962, 0.287], [6.081, 9.987, 4.608]]}}, "structure_relaxed_by_dft": {"cubic_cell_side_angstrom": 10.82, "positions_angstrom": {"Ga": [[4.283, 6.063, 10.554], [7.861, 8.286, 2.134], [8.989, 8.359, 5.183], [5.07, 1.028, 7.566], [8.183, 2.217, 7.531], [3.564, 7.942, 5.184], [8.702, 0.35, 2.934], [1.375, 7.101, 0.657], [7.512, 9.862, 7.608], [8.634, 1.882, 10.75], [1.39, 4.747, 9.534], [1.174, 1.471, 2.576], [0.342, 1.383, 9.252], [3.658, 3.398, 2.053], [9.928, 5.995, 7.522], [10.245, 0.141, 6.18], [7.942, 3.554, 2.652], [3.697, 0.819, 4.714], [2.488, 6.73, 7.598], [5.632, 7.708, 7.814], [8.523, 8.123, 9.791], [4.516, 3.933, 4.621]], "O": [[1.326, 5.989, 2.138], [4.738, 2.035, 1.263], [4.793, 6.886, 1.354], [4.042, 10.428, 8.361], [3.16, 1.322, 6.73], [3.942, 2.445, 3.769], [2.079, 6.764, 5.655], [4.311, 10.192, 0.561], [5.773, 5.124, 9.735], [4.931, 7.842, 3.887], [4.019, 4.275, 0.435], [1.308, 3.417, 5.769], [10.422, 1.225, 0.184], [10.439, 8.09, 3.965], [7.529, 6.746, 3.125], [2.601, 8.446, 0.804], [10.8, 4.692, 10.808], [6.014, 5.034, 4.691], [6.884, 0.628, 3.292], [9.32, 2.021, 8.947], [0.795, 9.625, 5.871], [4.477, 7.645, 9.44], [0.894, 10.536, 1.978], [9.0, 9.794, 1.675], [1.84, 2.974, 1.701], [6.973, 0.772, 7.825], [9.313, 9.739, 9.587], [10.035, 0.076, 4.207], [4.146, 7.218, 6.808], [0.828, 5.857, 8.057], [3.883, 4.984, 3.219], [9.424, 4.372, 6.796], [6.367, 4.207, 1.941], [7.834, 9.171, 4.038], [10.799, 5.022, 4.068], [6.959, 3.509, 7.034], [7.019, 8.553, 8.79], [6.828, 1.285, 10.784], [6.262, 9.197, 1.779], [4.982, 2.598, 8.784], [10.678, 2.602, 3.274], [5.386, 0.776, 5.646], [3.44, 9.749, 5.598], [4.499, 10.438, 3.263], [8.935, 6.751, 6.078], [4.248, 3.677, 6.363], [1.45, 2.948, 8.987], [8.559, 1.977, 1.902], [8.369, 3.782, 4.437], [9.156, 4.786, 1.896], [6.438, 6.034, 7.259], [6.285, 9.013, 6.398], [8.013, 7.181, 0.496], [3.169, 4.918, 8.201], [2.106, 8.499, 8.281], [2.356, 6.107, 10.309], [9.036, 9.608, 6.605], [7.841, 3.659, 10.466], [2.316, 8.28, 3.493], [1.49, 10.555, 9.953], [9.025, 6.397, 9.074], [0.657, 0.672, 7.552], [9.33, 1.774, 6.108], [1.931, 0.705, 4.092], [10.658, 7.942, 0.341]], "Sn": [[7.642, 5.084, 5.863], [4.19, 8.714, 2.071], [5.826, 0.376, 1.505], [3.254, 9.334, 9.884], [0.259, 4.254, 2.079], [2.262, 10.237, 7.182], [5.754, 3.233, 10.761], [5.73, 5.983, 2.891], [0.914, 9.759, 3.862], [5.319, 4.453, 7.899], [8.805, 5.374, 0.001], [10.265, 3.349, 5.171], [1.033, 6.661, 4.013], [2.485, 3.134, 7.25], [10.644, 9.958, 0.292], [6.061, 9.959, 4.6]]}}, "run_times": ["r²SCAN response to a field in our DFT code, 4 runs (103 atoms): 26 to 30 s each on one H100."]}